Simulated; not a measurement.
{"material": "amorphous Al₇₀Zr₂₄Si₆ oxide", "nominal_atomic_percent": {"Al": 26.42, "O": 62.26, "Si": 2.26, "Zr": 9.06}, "how_its_cells_were_made": "The learned potential PET-MAD-S 1.6 cooled 6 melts of about 98 atoms (starting temperature 3300 to 3900 K) at 72 to 87 K/ps, with its pressure corrected to DFT's, to 45% of their starting temperature, and then to 300 K in a few ps. VASP, in r²SCAN+rVV10 without spin, then relaxed each glass's atoms and volume at 0 K. Springs kept the hot anions from pairing. So fast a quench leaves more disorder than a real glass has, and the composition may really crystallise or unmix.", "cell": "Number 2 of 6. One cell's values scatter about the glass's.", "atoms_in_the_cell": {"Al": 26, "O": 61, "Si": 2, "Zr": 9}, "structure": {"method": "A learned potential's quench, last relaxed in r²SCAN+rVV10 by our DFT code.", "cubic_cell_side_angstrom": 10.582, "positions_angstrom": {"Al": [[2.12, 4.71, 3.01], [6.29, 0.75, 5.27], [9.36, 8.19, 10.13], [5.31, 8.42, 2.01], [8.42, 5.69, 0.8], [1.56, 8.1, 9.35], [1.36, 5.33, 8.04], [9.13, 0.9, 5.11], [3.47, 0.23, 1.72], [2.41, 8.07, 6.45], [3.56, 0.45, 6.1], [0.87, 5.73, 0.59], [3.49, 6.08, 0.6], [0.96, 2.15, 7.3], [9.95, 7.41, 7.32], [7.02, 9.31, 0.11], [7.73, 0.53, 2.26], [2.55, 9.32, 3.7], [1.7, 2.9, 10.07], [5.67, 7.95, 5.22], [3.8, 5.76, 5.74], [7.3, 4.22, 8.52], [7.39, 5.96, 6.05], [4.74, 3.81, 10.0], [10.15, 9.08, 4.98], [8.58, 1.82, 7.67]], "O": [[6.69, 5.62, 7.68], [5.96, 3.55, 3.46], [5.7, 5.91, 5.25], [7.28, 5.52, 2.19], [3.34, 2.98, 9.35], [0.79, 3.93, 7.13], [4.51, 5.58, 9.82], [1.04, 1.96, 0.86], [8.07, 4.77, 4.79], [1.55, 3.15, 3.47], [3.95, 9.33, 2.63], [3.48, 10.53, 0.02], [6.6, 9.83, 1.77], [0.52, 8.32, 6.31], [4.11, 4.31, 6.68], [4.8, 1.61, 5.49], [2.75, 8.66, 8.2], [2.13, 7.04, 0.06], [4.53, 6.72, 1.8], [4.46, 1.49, 2.36], [5.63, 8.11, 8.05], [0.54, 6.86, 8.51], [9.35, 4.29, 1.55], [5.31, 8.41, 0.13], [8.45, 3.53, 7.46], [2.67, 9.74, 5.42], [0.36, 9.22, 9.92], [1.67, 7.86, 3.94], [8.82, 1.31, 9.27], [9.5, 2.63, 4.21], [7.62, 7.53, 0.02], [7.49, 5.05, 10.02], [8.8, 8.28, 8.35], [0.85, 5.98, 2.4], [9.9, 6.63, 0.33], [3.97, 7.59, 5.65], [8.74, 9.71, 0.26], [5.79, 9.71, 5.66], [2.48, 1.77, 6.61], [7.59, 0.79, 4.05], [1.97, 0.12, 2.7], [0.46, 5.51, 4.73], [5.98, 7.72, 3.49], [6.57, 10.12, 9.17], [10.48, 0.09, 4.26], [2.37, 6.21, 6.86], [7.27, 7.72, 6.03], [9.4, 1.0, 1.81], [0.89, 1.73, 8.98], [2.5, 4.74, 1.22], [9.2, 5.98, 6.67], [7.33, 1.05, 6.71], [8.87, 9.83, 5.95], [5.07, 3.74, 1.09], [9.73, 7.75, 3.89], [3.47, 5.28, 3.99], [1.11, 4.59, 9.7], [9.99, 1.69, 6.55], [5.87, 3.18, 8.79], [7.03, 2.11, 1.78], [4.34, 0.42, 7.7]], "Si": [[0.44, 6.81, 3.75], [5.52, 2.64, 2.17]], "Zr": [[0.55, 1.62, 2.87], [4.35, 2.62, 7.4], [10.19, 0.6, 10.42], [4.44, 9.65, 9.12], [6.17, 6.73, 9.35], [5.51, 5.66, 3.24], [8.13, 3.7, 2.95], [7.28, 9.37, 7.28], [9.84, 4.23, 5.73]]}}, "density": {"method": "The volume that VASP's r²SCAN+rVV10 gave after the learned potential's quench.", "known_error": "It was 4% from the measured density (root mean square) in 45 oxide glasses and dense films.", "g_per_cm3": 3.58}, "thermal_conductivity": {"method": "Calculated by the harmonic theory of Allen and Feldman, in r²SCAN+rVV10 without spin, by our plane-wave PAW DFT code. That relaxed the cell's atoms again at its volume, to 0.003 eV/Å, and found its force constants by perturbation theory, at 500 eV and Γ. They were interpolated to 4×4×4 wavevectors, with the long-ranged forces of the Born charges. A mode's diffusivity sums its couplings to the others by the heat flux, and we gave that sum's delta function a Gaussian's standard deviation of 1.4 meV, which is four spacings of the lower half of the modes. The modes have Bose–Einstein statistics, and the structure is frozen at every temperature. Anharmonicity, the long free paths of sound waves, any electrons' heat and a film's interfaces are left out.", "known_error": "It usually reads low, and it failed its check on films. For about 55 bulk oxide glasses at room temperature, it gave a median 0.8 of the measured value, and 0.65 to 1.1 for eight in ten. About a quarter of those were measured as diffusivities, which we multiplied by our own heat capacities. For 19 oxide and nitride films the median was 0.8 too, but that range was 0.5 to 1.6, and it predicted the changes between one laboratory's films no better than assuming none. In–Zn and In–Ga–Zn oxides read 0.45 to 0.75, and no oxide of Hf or Zr could be checked. Other temperatures are nearly unchecked, and the cold values can be much lower still, as Si₃N₄'s was at 100 K.", "at_300_k_w_per_m_k": 1.12, "along_x_y_and_z_at_300_k_w_per_m_k": [1.12, 1.11, 1.14], "by_temperature_w_per_m_k": {"100 K": 0.479, "150 K": 0.716, "200 K": 0.894, "250 K": 1.02, "300 K": 1.12, "400 K": 1.24, "500 K": 1.31, "600 K": 1.36}}, "dielectric_response": {"method": "Perturbation theory in r²SCAN+rVV10 by our DFT code, on a shifted 2×2×2 mesh, with the ions' part from the harmonic modes at Γ. One soft mode can dominate that part in a cell.", "known_error": "These weren't themselves checked against measurements. In 356 oxide cells both constants were a median 2% above those of a method in VASP, whose static constant erred by about 25% against measured oxides. That one was 1.6 to 1.8 times too high for five of nine films with much La or Zr, and only 0.4 to 0.6 of the four highest measured constants, those of Nb₂O₅, SrTa₂O₆, LaLuO₃ and a bismuth borate.", "electronic_dielectric_constant": 3.11, "static_dielectric_constant": 9.09, "mean_born_charges_e": {"Al": 2.84, "O": -1.98, "Si": 3.15, "Zr": 4.5}}, "run_times": ["r²SCAN+rVV10 relaxation, perturbation theory with a field and Allen–Feldman sums in our DFT code (98 atoms): 352 s on 16 vCPUs (AMD EPYC)."]}